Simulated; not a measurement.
{"formula": "Ir2AuZn3", "space_group": "Cmmm", "property": "surface energy and work function", "of": {"face": "(1 1 0)", "terminations": ["Zn, with Ir at 0.65 Å, Zn at 1.30 Å and Ir at 1.95 Å beneath it as cut", "Au, with Zn at 0.70 Å beneath it as cut"]}, "method": {"name": "r²SCAN on a slab", "program": "dft", "known_error": "In our r²SCAN tests, work functions were 0.2 eV too low on average and up to 0.7 (37 faces of 16 crystals), and five elements' mean surface energies within 21% of measurement; compounds' are untested."}, "notes": ["The surface stress is rough: in our test on one face of a metal, it went from 0.8 to 1.9 N/m with the mesh and the thickness.", "The cut breaks 19.0 Au–Zn (2.63 to 2.73 Å), 19.0 Ir–Zn (2.64 Å), 14.2 Zn–Zn (2.84 to 3.07 Å), 9.5 Ir–Au (2.95 Å) and 4.7 Ir–Ir (3.08 Å) bonds per nm², for the two new faces together.", "The slab's two sides differ, so its energy and stress are their means, and any pair of numbers is in the order of the terminations.", "The slab is bare and stoichiometric. A learned potential (PET-OMat) chose its cut and starting positions, from which r²SCAN relaxed it, with its middle held. A reconstruction may have been missed, and no other thickness was tried.", "The values leave out spin–orbit coupling."], "values": {"mean_surface_energy_J_per_m2": 1.78, "work_function_eV": [4.51, 4.71], "mean_tensile_surface_stress_averaged_over_directions_N_per_m": 2.7, "outer_atoms_move_out_from_slab_middle_A": [{"Zn": -0.14}, {"Au": -0.05}]}, "structure": {"cell": {"a": 4.218, "b": 12.714, "c": 3.15}, "sites": [["Ir", "4i", 0, 0.3382, 0], ["Au", "2a", 0, 0, 0], ["Zn", "2c", 0.5, 0, 0.5], ["Zn", "4j", 0, 0.1751, 0.5]], "relaxed_in": "r²SCAN", "starting_structure": "a calculated one from the Alexandria database", "slab": {"atoms": 24, "thickness_A": 16.0, "surface_cell": {"a": 3.15, "b": 6.7, "gamma": 90.0}}}, "ground_state": {"method": "r²SCAN", "program": "dft", "energy_above_hull_meV_per_atom": 0, "magnetic_order": "none"}, "notes_on_the_results": {"notes": ["Another cut of this face gives 1.77 J/m²."]}, "run_times": {"this_property": ["The learned potential PET-OMat, first guess at the structure, which DFT may not use (6 atoms): 12 s on 4 vCPUs (Intel Xeon).", "The learned potential PET-OMat, screening and relaxations of candidate slabs, 3 runs (at most 112 atoms): from 26 s (1 face) to 3.5 min (13 faces) on 16 vCPUs, summing to 4.5 min.", "r²SCAN relaxation in a fixed cell, 4 runs (cell with vacuum): from 24 s (12 atoms, 108 k-points, 3 steps) to 97 s (48 atoms, 36 k-points, 4 steps) on 16 vCPUs (Intel Xeon), summing to 3.8 min.", "r²SCAN single point, 7 runs: from 18 s (6 atoms, 2,574 k-points) to 2.8 min (48 atoms, 90 k-points, cell with vacuum) on 16 vCPUs (Intel Xeon), summing to 7.6 min.", "r²SCAN single point (12 atoms, 234 k-points, cell with vacuum): 2.9 min on 4 vCPUs (Intel Xeon).", "Together these used 4.4 vCPU-hours.", "These runs were for 4 cuts of its faces together."]}}